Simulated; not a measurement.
{"formula": "Au6ZnGe2", "space_group": "C2/m", "property": "electric field gradients and quadrupole couplings", "method": {"name": "r²SCAN", "program": "dft", "known_error": "These runs use's own PAW data, which differ from the ground state's."}, "notes": ["The gradients are for atoms at rest. Vzz is the tensor's principal value of largest size. A coupling is the size of eQVzz/h, for the isotope's tabulated quadrupole moment Q (Stone, IAEA, INDC(NDS)-0833, 2021). A site's number counts its element's sites in the structure's order.", "Spin–orbit coupling is left out, which can move the gradients at and beside Au. In our tests it moved some heavy elements' by next to nothing, and Bi's in Bi₂Se₃ by over half."], "caution": "Some of these results are doubtful; see the notes after them.", "structure": {"cell": {"a": 11.574, "b": 4.738, "c": 7.495, "beta": 127.41}, "sites": [["Au", "4i", 0.1589, 0, 0.8439], ["Au", "4i", 0.3111, 0, 0.3448], ["Au", "4i", 0.4734, 0, 0.1549], ["Zn", "2a", 0, 0, 0], ["Ge", "4i", 0.137, 0, 0.4626]], "relaxed_in": "r²SCAN", "starting_structure": "a calculated one from the Alexandria database"}, "values": {"sites": {"Au1": {"Vzz_1e21_V_per_m2": -6.46, "asymmetry": 0.74, "Vzz_axis": "along b", "isotope": "197Au", "quadrupole_coupling_size_MHz": 85.5, "highest_NQR_line_MHz": 46.4}, "Au2": {"Vzz_1e21_V_per_m2": 14.6, "asymmetry": 0.28, "Vzz_axis": "towards a neighbouring Zn", "isotope": "197Au", "quadrupole_coupling_size_MHz": 194, "highest_NQR_line_MHz": 98.1}, "Au3": {"Vzz_1e21_V_per_m2": 11.3, "asymmetry": 0.91, "Vzz_axis": "at 81° to its shortest bond (to Au)", "isotope": "197Au", "quadrupole_coupling_size_MHz": 149, "highest_NQR_line_MHz": 84.0}, "Zn": {"Vzz_1e21_V_per_m2": 4.53, "asymmetry": 0.24, "isotope": "67Zn", "quadrupole_coupling_size_MHz": 13.4, "highest_NQR_line_MHz": 3.96}, "Ge": {"Vzz_1e21_V_per_m2": -5.36, "asymmetry": 0.9, "isotope": "73Ge", "quadrupole_coupling_size_MHz": 25.4, "highest_NQR_line_MHz": 3.94}}}, "ground_state": {"method": "r²SCAN", "program": "dft", "energy_above_hull_meV_per_atom": 101, "magnetic_order": "none"}, "notes_on_the_results": {"notes": ["By Löwdin's projections in the DFT code, Au1's d orbitals hold 9.71 electrons, and dxy + dx²−y² − (dxz + dyz)/2 − dz² is −0.02, with z along the axis of Vzz; Au2's d orbitals hold 9.66 electrons, and dxy + dx²−y² − (dxz + dyz)/2 − dz² is −0.08, with z along the axis of Vzz; Au3's d orbitals hold 9.75 electrons, and dxy + dx²−y² − (dxz + dyz)/2 − dz² is −0.03, with z along the axis of Vzz. These counts move charge from anions to cations, so they compare only between sites with like neighbours, and to about 0.03 electron. A positive imbalance makes Vzz more positive, but uneven p orbitals, which aren't counted, often outweigh it.", "The gradient at Au1, Au2 and Au3 is less sure than the known error says. Those of linear gold(I) were 11 to 38% too small, and those of square-planar gold(III) up to 1.9 mm/s off, most of all where the measured one is near zero.", "At Zn and Ge, a coarser mesh of k-points may change the gradient by up to a quarter, or by 0.04 × 10²¹ V/m² where it is small.", "Where the asymmetry is near 1, Vzz's sign and axis say little."]}, "run_times": {"this_property": ["r²SCAN single point with electric field gradients (9 atoms, 2,376 k-points): 73 s on 16 vCPUs (Intel Xeon).", "r²SCAN single point with electric field gradients on a coarser k-mesh as a check (9 atoms, 1,176 k-points): 2.0 min on 4 vCPUs (Intel Xeon).", "r²SCAN single point (9 atoms, 576 k-points): 22 s on 16 vCPUs (Intel Xeon).", "Together these used 33 vCPU-minutes."]}}